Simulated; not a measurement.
{"formula": "Zr4C2AsS", "space_group": "P-6m2", "property": "orbital make-up of the electronic states", "method": {"name": "r²SCAN, with Löwdin's projections of the states", "program": "our DFT code", "known_error": "In our tests on 61 crystals, our DFT code and VASP agreed within 0.05 eV on a centre and 1 point on a share nine times in ten, but another choice of orbitals often changes a share by 10 to 60% of itself, and typically moves a centre by 0.1 eV, or by 0.3 for an early metal's d and 0.7 for a metal's p."}, "notes": ["Our DFT code projects the states on free atoms' orbitals, made orthogonal by Löwdin's method, and our own script averages over energy, so counts and shares are approximate.", "A shell's centre is the mean energy of the middle 80% of its filled states, over all its element's atoms, and its marks are the means around their 10% and 90% points. Its count includes its share of the bonds, so a formally empty shell has one too.", "Energies are from the Fermi level, and states are counted down to −17 eV. A shell may have gaps between its marks, so its centre is a mean and needn't be a level. Weight in a distant band can pull a mark far out, and the centre too.", "Densities of states are of both spins, and are converged to about 5%, except beside narrow peaks and in dips. Those at the Fermi level are averaged over about 0.1 eV, so beside a steep edge they take in its tail.", "The rest of the states lies in shells that aren't named, such as most elements' outer s, or in no orbital, as between the atoms. Most metals' empty p shells aren't projected on, so their neighbours' counts and shares take in part of that weight."], "structure": {"cell": {"a": 3.455, "c": 12.382}, "sites": [["Zr", "2g", 0, 0, 0.3533], ["Zr", "2h", "1/3", "2/3", 0.1531], ["C", "2i", "2/3", "1/3", 0.2549], ["As", "1a", 0, 0, 0], ["S", "1d", "1/3", "2/3", 0.5]], "relaxed_in": "r²SCAN", "starting_structure": "a calculated one from the Open Quantum Materials Database"}, "values": {"filled_shells": {"Zr 4d": {"electrons_per_atom": 2.9, "centre_eV": -3.1, "lower_mark_eV": null, "upper_mark_eV": -0.4}, "C 2p": {"electrons_per_atom": 3.3, "centre_eV": -3.1, "lower_mark_eV": -4.4, "upper_mark_eV": -2.3}, "As 4s": {"electrons_per_atom": 1.5, "centre_eV": -10.79, "lower_mark_eV": -11.8, "upper_mark_eV": -8.7}, "As 4p": {"electrons_per_atom": 3.8, "centre_eV": -2.77, "lower_mark_eV": -4.7, "upper_mark_eV": -0.6}, "S 3p": {"electrons_per_atom": 4.6, "centre_eV": -4.97, "lower_mark_eV": -6.3, "upper_mark_eV": -3.0}}, "states_at_the_fermi_level_per_eV_per_atom": 0.37, "mean_states_per_eV_per_atom_in_ranges_from_the_fermi_level": {"−1.5 to 0 eV": 0.34, "−0.3 to 0 eV": 0.51, "0 to 0.3 eV": 0.27, "0 to 1.5 eV": 0.28}, "shares_at_the_fermi_level_percent": {"Zr 4d": 79, "As 4p": 10, "C 2p": 5, "S 3p": 2, "the rest": 4}, "states_at_the_fermi_level_per_eV_per_atom_of_its_element": {"Zr 4d": 0.58, "C 2p": 0.073, "As 4s": 0.009, "As 4p": 0.29, "S 3p": 0.056}}, "ground_state": {"method": "r²SCAN", "program": "our DFT code", "energy_above_hull_meV_per_atom": 24, "magnetic_order": "none"}, "notes_on_the_results": {"notes": ["Part of Zr 4d lies far down, among the s bands, which pull its lower mark down to −8.7 eV, so that isn't given as a value.", "Within 1.5 eV of the Fermi level the density of states, per eV and atom and averaged over about 0.1 eV, is highest (0.61) at −0.50 eV. It stays above half of that from −0.62 to +0.08 eV. Within 1.5 eV of the Fermi level it is lowest (0.13) at +0.50 eV."]}, "run_times": {"this_property": ["Our DFT code, r²SCAN single point with density of states (8 atoms, 432 k-points, 2,904-point k-mesh for the density of states): 53 s on 4 vCPUs (AMD EPYC)."]}}